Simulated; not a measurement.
{"formula": "TeAt3", "space_group": "C2/m", "property": "refractive index and optical absorption", "method": {"name": "r²SCAN with spin–orbit coupling, by independent particles, with the shift that would give HSE06's gap without the coupling, and without excitons, local fields or phonons", "program": "dft", "known_error": "In our tests it missed 15 measured gaps of compounds of Tl, Pb or Bi by 0.4 eV on average, mostly too low, and eight refractive indices were 4% too high."}, "notes": ["Each transition is smeared by 0.1 eV, which limits how well an onset is placed.", "Local fields would lower the index and the absorption most for light polarised perpendicular to its chains.", "The remaining notes are on the crystal's structure and ground state.", "Nearly all the compounds of At from which the hull is built are copies of like elements' compounds, so a missing competing phase is likelier than usual.", "Spin–orbit coupling, left out unless a result names it, is strong in At. In our r²SCAN tests it raised four astatides' formation energies by 0.2 eV per At atom, lowered KAtF₄'s by as much, and narrowed the astatides' gaps by up to 0.9 eV.", "The ground state's two gaps alone don't show whether spin–orbit coupling has inverted the bands.", "Without spin–orbit coupling, a narrow gap in r²SCAN+rVV10 of a compound of Sb, Te, Hg or Tl can be too wide as well as too narrow.", "With spin–orbit coupling a gap in r²SCAN+rVV10 is usually too narrow, unless the bands are inverted, so it needn't be nearer the real one than the gap without."], "values": {"refractive_index_at_long_wavelengths": 3.51, "electronic_permittivity": 12.3, "refractive_index_at_589_nm": 3.79, "refractive_index_at_589_nm_by_polarisation": {"along b": 4.58, "nearly perpendicular to the ab plane": 3.19, "at 4° from a": 3.64}, "birefringence_at_long_wavelengths": 1.65, "birefringence_at_589_nm": 1.391, "abbe_number": null, "onset_of_direct_absorption_at_1_per_μm_eV": 1.36, "onset_above_band_gap_eV": 0.21, "onset_of_direct_absorption_at_10_per_μm_eV": 1.46, "direct_absorption_at_589_nm_per_μm": 52, "efficiency_of_an_ideal_solar_cell_0.5_μm_thick_by_direct_absorption_percent": 26.9}, "structure": {"cell": {"a": 16.142, "b": 10.073, "c": 4.632, "beta": 99.56}, "sites": [["Te", "4i", 0.0857, 0, 0.1295], ["At", "4i", 0.3111, 0, 0.4806], ["At", "8j", 0.1254, 0.2386, 0.8135]], "relaxed_in": "r²SCAN+rVV10", "starting_structure": "a guess, made by putting other elements into another crystal's structure, with its cell estimated from like compounds, by learned potentials and a fit to DFT's volumes"}, "ground_state": {"method": "r²SCAN+rVV10", "program": "dft", "energy_above_hull_meV_per_atom": 0, "magnetic_order": "none"}, "notes_on_the_results": {"notes": ["Every transition is moved up by 0.42 eV, which without the coupling would make the least direct gap 1.70 eV, as in HSE06. The coupling narrows r²SCAN's least direct gap by 0.33 eV, to 0.95 eV, which the shift makes 1.36 eV. It narrows r²SCAN's band gap by 0.26 eV, and the same change turns the 1.41 eV in HSE06 into 1.15 eV.", "The polarisations' onsets lie close together: their spread, from where one reaches 1 per μm to where all do, is 0.01 eV.", "Up to 8 eV, the mean ε₂, smoothed by 0.1 eV, has a peak of 20 at 1.9 eV.", "Light of 589 nm lies above the direct gap, so the index there is the real part of a complex one, which we haven't tested and which can change fast with the wavelength. The mean index doesn't rise from 656 nm to 486, where it is 4.47 and 3.01, so it has no Abbe number.", "Sunlight (AM1.5G) offers 42.3 mA/cm² above the band gap of 1.15 eV, of which a film 500 nm thick on a mirror, with no reflection at its front, absorbs 34.2 by direct transitions. With only the radiative loss of a perfect absorber with that gap, a film's efficiency would be 26.9%.", "Without the coupling, by the same functional and shift, absorption would reach 1 per μm at 1.73 eV, which is 0.32 eV above its band gap of 1.41 eV; the spread between polarisations would be 0.16 eV; at 589 nm the absorption would be 40 per μm and the index 5.60; a film's efficiency would be 21.7%.", "The remaining notes are on the crystal's structure and ground state.", "The crystal's relaxation began in space group Cm with 8 atoms in the primitive cell, and ended within 0.03 Å of the higher symmetry of space group C2/m."]}, "run_times": {"this_property": ["r²SCAN single point, 2 runs (8 atoms): 8 s (32 k-points) and 18 s (112 k-points) on 4 vCPUs (AMD EPYC).", "r²SCAN single point with band energies (8 atoms, 32 k-points, bands at 80 k-points): 24 s on 16 vCPUs (Intel Xeon).", "r²SCAN single point with band energies, 2 runs (8 atoms, 32 k-points): 12 s (bands at 10 k-points) and 17 s (bands at 35 k-points) on 4 vCPUs (AMD EPYC).", "HSE06 single point with band energies (8 atoms, 45 k-points, bands at 8 k-points): 2.3 min on 16 vCPUs (Intel Xeon).", "r²SCAN+SOC single point with band energies (8 atoms, 32 k-points, with a search for the band edges over many further k-points): 8.8 min on 16 vCPUs (AMD EPYC).", "r²SCAN+SOC single point with independent-particle optics (8 atoms, 75 k-points, 600-point k-mesh for the optics, 122 empty bands): 69 min on 16 vCPUs (Intel Xeon).", "r²SCAN single point with independent-particle optics (8 atoms, 75 k-points, 600-point k-mesh for the optics, 61 empty bands): 6.0 min on 16 vCPUs (Intel Xeon).", "r²SCAN single point with independent-particle optics (8 atoms, 45 k-points, 61 empty bands, k·p interpolation between the k-points): 14 min on 4 vCPUs (Intel Xeon).", "Together these used 24 vCPU-hours."]}}